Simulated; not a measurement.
{"formula": "PbBiO2Cl", "space_group": "Cmcm", "property": "relaxed structure and ground state", "method": {"name": "r²SCAN+D3", "program": "dft", "in_general": "The crystal is relaxed with density functional theory in a plane-wave PAW code, using r²SCAN+D3, with spin. That is r²SCAN, a meta-GGA functional, with the D3(BJ) correction for dispersion forces. DFT starts from a learned potential's guess (PET-MAD or PET-OMat) where that lies near the starting structure, and from the starting structure too where the guess goes far. A few collinear magnetic orders are tried wherever a moment survives, and the relaxation keeps the starting symmetry unless such an order lowers it. All this is at 0 K, for perfectly ordered crystals, without zero-point energy, spin–orbit coupling or a Hubbard U. D3 adds an attraction between pairs of atoms, whose strength goes by their elements and their numbers of neighbours. It is used with Becke–Johnson damping and without its three-body term. D4 has one, but its pair terms differ too, since they depend on charges and have other fitted numbers. In the binding between layers, chains or molecules, that difference outweighed the triples in about half of 38 crystals that we compared. For some elements the pairs' strength can change abruptly with the number of neighbours, which put steps of up to 75 meV per atom in the energies of their measured crystals as we scaled the cells. Such steps turned up with Cr, Mn, Fe, Co, Ni, Ge, Mo, Tc, Ru, Pd, In, Sn, W, Re, Tl and Pb, though seldom with some of them.", "caveats": ["Spin–orbit coupling, which is left out, may narrow this gap. In our tests on 266 insulators with bismuth, pooled over methods from PBE and r²SCAN to hybrids and G₀W₀, it took 0.45 eV off the gap in the median, and up to 1.7."]}, "notes": ["The dispersion term of r²SCAN+D3 can change abruptly with an atom's number of neighbours. As we scaled measured crystals' cells, this put steps of up to 6 meV per atom in the energies of some with Pb. We didn't check this crystal or its elements' references for such a step. One could make its cell and energy wrong."], "structure": {"cell": {"a": 5.624, "b": 12.343, "c": 5.572}, "sites": [["Pb", "4c", 0, 0.1075, 0.25], ["Bi", "4c", 0, 0.4105, 0.25], ["O", "8e", 0.2629, 0, 0], ["Cl", "4c", 0, 0.7545, 0.25]], "relaxed_in": "r²SCAN+D3", "starting_structure": "a measured one from the Crystallography Open Database", "before_relaxation": {"space_group": "Cmcm", "cell": {"a": 5.627, "b": 12.425, "c": 5.575}, "sites": [["Pb", "4c", 0, 0.115, 0.25], ["Bi", "4c", 0, 0.41, 0.25], ["O", "8e", 0.25, 0, 0], ["Cl", "4c", 0, 0.75, 0.25]]}}, "values": {"volume_Å3_per_atom": 19.34, "density_g_per_cm3": 8.31, "formation_energy_eV_per_atom": -1.475, "band_gap_eV": 2.52, "least_direct_gap_eV": 2.53, "magnetic_order": "none"}, "measured": ["Measured at an unlisted temperature: a = 5.627 Å, b = 12.425 Å and c = 5.575 Å (Arkiv for Mineralogi och Geologi 2, 565, 1960; COD 9012425). The relaxed volume is 0.8% smaller. In the measured cell, the relaxed fractional coordinates put every atom within 0.10 Å of its measured place."], "notes_on_the_results": {"notes": ["Relaxed PbBiO₂Cl: space group Cmcm, 10 atoms in the primitive cell, 19.34 Å³ per atom, 8.31 g/cm³", "Neighbours: Pb has 4 O at 2.43 Å and 4 Cl (2 at 3.27 and 2 at 3.35 Å). Bi has 4 O at 2.22 Å [BiO₄, all to one side, with angles of 74, 78 and 120°]. O has 2 Bi at 2.22 Å and 2 Pb at 2.43 Å. Cl has 4 Pb (2 at 3.27 and 2 at 3.35 Å). The shortest Bi–Bi distance is 3.56 Å, Pb–Bi 3.72 Å and Pb–Pb 3.85 Å.", "Formation energy: −1.475 eV per atom, from fcc Pb (space group Fm-3m), rhombohedral Bi (space group R-3m), O₂ molecules and Cl₂ molecules.", "Magnetism: no moments survive from a start with parallel spins.", "Band gap (r²SCAN+D3): 2.52 eV, indirect, from a point near k = (0.08, 0, 0.17) to Γ. At their nearest, the two edges' k-points lie 0.21 Å⁻¹ apart. The least direct gap is 2.53 eV, at Γ. Spin–orbit coupling, which is left out, may narrow this gap. In our tests on 266 insulators with bismuth, pooled over methods from PBE and r²SCAN to hybrids and G₀W₀, it took 0.45 eV off the gap in the median, and up to 1.7. Here k is in the reciprocal axes of the conventional cell."]}, "run_times": {"this_calculation": ["r²SCAN+D3 single point (10 atoms, 48 k-points, spin-polarised): 6 s on 4 vCPUs (AMD EPYC).", "r²SCAN+D3 relaxation (10 atoms, 48 k-points, 7 steps): 8 s on 4 vCPUs (AMD EPYC).", "r²SCAN+D3 relaxation (10 atoms, 200 k-points, 2 steps): 6 s on 16 vCPUs (AMD EPYC).", "r²SCAN+D3 single point with band energies, 3 runs (10 atoms, 48 k-points): from 6 s (bands at 35 k-points) to 7 s (bands at 59 k-points) on 4 vCPUs (AMD EPYC), summing to 19 s.", "s-dftd3, D3 dispersion energies at several volumes (10 atoms): 2 s on 4 vCPUs (AMD EPYC).", "Together these used 3.9 vCPU-minutes."]}}